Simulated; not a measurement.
{"formula": "CaYCu4Si4", "space_group": "P4/mmm", "property": "surface energy and work function", "of": {"face": "(0 0 1)", "terminations": ["Ca, with Si at 1.19 Å beneath it as cut", "Si, with 2 Cu at 1.30 Å, Si at 2.60 Å and Y at 3.77 Å beneath it as cut"]}, "method": {"name": "r²SCAN on a slab", "program": "dft", "known_error": "In our r²SCAN tests, work functions were 0.2 eV too low on average and up to 0.7 (37 faces of 16 crystals), and five elements' mean surface energies within 21% of measurement; compounds' are untested."}, "notes": ["The surface stress is rough: in our test on one face of a metal, it went from 0.8 to 1.9 N/m with the mesh and the thickness.", "The cut breaks 25.1 Ca–Cu (3.19 Å), 25.1 Ca–Si (3.06 Å) and 6.3 Si–Si (2.37 Å) bonds per nm², for the two new faces together.", "The slab's two sides differ, so its energy and stress are their means, and any pair of numbers is in the order of the terminations.", "The slab is bare and stoichiometric. A learned potential (PET-OMat) chose its cut and starting positions, from which r²SCAN relaxed it, with its middle held. A reconstruction may have been missed, and no other thickness was tried."], "values": {"mean_surface_energy_J_per_m2": 1.61, "work_function_eV": [2.56, 4.8], "mean_tensile_surface_stress_averaged_over_directions_N_per_m": -0.1, "outer_atoms_move_out_from_slab_middle_A": [{"Ca": -0.19}, {"Si": -0.2}]}, "structure": {"cell": {"a": 3.989, "c": 9.918}, "sites": [["Ca", "1a", 0, 0, 0], ["Y", "1d", 0.5, 0.5, 0.5], ["Cu", "4i", 0, 0.5, 0.251], ["Si", "2g", 0, 0, 0.3819], ["Si", "2h", 0.5, 0.5, 0.1196]], "relaxed_in": "r²SCAN", "starting_structure": "a calculated one, made by putting other elements into a structure from the Materials Project or the Crystallography Open Database and relaxing it with the learned potential PET-OMat", "slab": {"atoms": 20, "thickness_A": 19.8, "surface_cell": {"a": 3.99, "b": 3.99, "gamma": 90.0}}}, "ground_state": {"method": "r²SCAN", "program": "dft", "energy_above_hull_meV_per_atom": 0, "magnetic_order": "none"}, "notes_on_the_results": {"notes": ["Another cut of this face gives 1.62 J/m²."]}, "run_times": {"this_property": ["The learned potential PET-OMat, first guess at the structure, which DFT may not use (10 atoms): 10 s on 4 vCPUs (AMD EPYC).", "The learned potential PET-OMat, screening and relaxations of candidate slabs, 3 runs (at most 112 atoms): from 26 s (1 face) to 3.3 min (13 faces) on 16 vCPUs (Intel Xeon), summing to 4.4 min.", "r²SCAN relaxation in a fixed cell, 4 runs (cell with vacuum): from 28 s (40 atoms, 50 k-points, 4 steps) to 75 s (30 atoms, 40 k-points, 4 steps) on 16 vCPUs, summing to 3.1 min.", "r²SCAN single point, 8 runs: from 7 s (10 atoms, 1,372 k-points) to 1.8 min (50 atoms, 56 k-points, cell with vacuum) on 16 vCPUs, summing to 4.2 min.", "Together these used 3.1 vCPU-hours.", "These runs were for 4 cuts of its faces together."]}}